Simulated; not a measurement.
{"formula": "C14H13BrO4", "space_group": "P-1", "property": "effective masses", "method": {"name": "r²SCAN+rVV10 without spin–orbit coupling or phonons, as the bare bands' conductivity masses, averaged over each edge's carriers at 300 K", "program": "The DFT code and BoltzTraP2 26.3.1"}, "notes": ["A carrier's mass is the harmonic mean over directions.", "The distance to the next band is the least at one k-point, among the states within 0.1 eV of the edge.", "A density-of-states mass gives the effective density of states at 300 K, and can lie under the conductivity mass where a band isn't parabolic.", "Values are capped at 50 mₑ. A heavier mass is only rough, and the interpolation's noise can make it far too light.", "Coordinates of k are in the reciprocal axes of the conventional cell.", "The remaining notes are on the crystal's structure and ground state.", "In a crystal of molecules, the gap in r²SCAN+rVV10 was typically 35 to 45% narrower than by G₀W₀ in our tests."], "structure": {"cell": {"a": 7.776, "b": 7.864, "c": 11.927, "alpha": 81.09, "beta": 77.59, "gamma": 61.87}, "sites": [["C", "2i", 0.0243, 0.4111, 0.1373], ["C", "2i", 0.2106, 0.398, 0.1622], ["C", "2i", 0.2094, 0.5029, 0.2557], ["C", "2i", 0.2114, 0.4925, 0.3676], ["C", "2i", 0.2234, 0.5926, 0.142], ["C", "2i", 0.2248, 0.6337, 0.4266], ["C", "2i", 0.2365, 0.5992, 0.5441], ["C", "2i", 0.2282, 0.8026, 0.3701], ["C", "2i", 0.2548, 0.7268, 0.6034], ["C", "2i", 0.2473, 0.9307, 0.4281], ["C", "2i", 0.2614, 0.8904, 0.5443], ["C", "2i", 0.2639, 0.9318, 0.9329], ["C", "2i", 0.3214, 0.3961, 0.8421], ["C", "2i", 0.3923, 0.2123, 0.1347], ["H", "2i", 0.0923, 0.7145, 0.1159], ["H", "2i", 0.148, 0.8921, 0.9317], ["H", "2i", 0.2035, 0.3701, 0.4207], ["H", "2i", 0.2319, 0.4704, 0.5893], ["H", "2i", 0.2147, 0.8364, 0.2798], ["H", "2i", 0.2649, 0.6999, 0.6941], ["H", "2i", 0.2512, 0.0595, 0.383], ["H", "2i", 0.2544, 0.0507, 0.8701], ["H", "2i", 0.2581, 0.9712, 1.0177], ["H", "2i", 0.323, 0.5256, 0.8624], ["H", "2i", 0.3449, 0.2916, 0.9159], ["H", "2i", 0.3632, 0.5856, 0.0968], ["H", "2i", 0.4332, 0.3296, 0.7688], ["O", "2i", 0.0178, 0.3093, 0.0736], ["O", "2i", 0.1349, 0.4432, 0.81], ["O", "2i", 0.3938, 0.056, 0.1483], ["O", "2i", 0.4469, 0.7605, 0.9029], ["Br", "2i", 0.288, 0.0637, 0.6255]], "relaxed_in": "r²SCAN+rVV10", "starting_structure": "a measured one from the Crystallography Open Database"}, "values": {"electron_mass_mₑ": 8.6, "electron_masses_by_direction_mₑ": {"at 13° from the normal to the ac plane": 4.4, "at 13° from a": 10, "at 5° from the normal to the ab plane": 36}, "electron_density_of_states_mass_mₑ": 6.6, "effective_density_of_conduction_states_at_300_K_per_cm3": 4.3e+20, "conduction_bottom_at": "zone-boundary point k = (0.5, 0.5, 0.5)", "distance_to_the_next_conduction_band_eV": 0.07, "hole_mass_mₑ": 7.1, "hole_masses_by_direction_mₑ": {"at 3° from [110]": 2.8, "at 5° from [1−10]": 21, "at 6° from the normal to the ab plane": "over 50"}, "hole_density_of_states_mass_mₑ": 8.9, "effective_density_of_valence_states_at_300_K_per_cm3": 6.7e+20, "valence_top_at": "near k = (−0.24, 0.19, 0.32)", "distance_to_the_next_valence_band_eV": 0.0}, "ground_state": {"method": "r²SCAN+rVV10", "program": "dft", "energy_above_hull_meV_per_atom": 273, "magnetic_order": "none"}, "notes_on_the_results": {"notes": ["Holes, whose edge lies at a point near k = (−0.24, 0.19, 0.32): 2.83 mₑ at 3° from [110], 21.1 at 5° from [1−10] and 51 at 6° from the normal to the ab plane, with a harmonic mean of 7.14. Their density-of-states mass, with all bands and valleys, is 8.91 mₑ. At the edge's own wavevector, the next band lies 0.19 eV lower. Among the states within 0.1 eV of the edge, that vertical distance falls to zero.", "The remaining notes are on the crystal's structure and ground state.", "Its volume ends 7% smaller than in the measured structure from which it began. The calculation leaves out thermal and zero-point expansion."], "on_the_method": {"known_error": "We have no test on crystals of molecules or on bands as narrow as its electrons' and holes', whose masses depend strongly on the functional, and whose real carriers often hop as small polarons."}}, "run_times": {"this_property": ["r²SCAN+rVV10 single point with band energies, 6 runs (64 atoms, 18 k-points): from 9 s (bands at 1 k-point) to 89 s (bands at 320 k-points) on 16 vCPUs (Intel Xeon), summing to 5.3 min.", "BoltzTraP2, band interpolation and Boltzmann transport (64 atoms, 4 bands, 517 irreducible k-points): 5 s on 4 vCPUs (AMD EPYC).", "Together these used 85 vCPU-minutes."]}}